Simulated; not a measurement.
{"material": "amorphous Si₈₂Y₁₈ oxide", "family": "silicate glasses and oxynitrides", "design": {"base": "Si", "second": "Y", "second_percent": 18, "third": null, "third_percent": 0, "fourth": null, "fourth_percent": 0, "nitrogen": 0}, "nominal_atomic_percent": {"O": 65.64, "Si": 28.18, "Y": 6.19}, "method": "One cell of this glass, which learned potentials quenched from the melt and DFT then relaxed. One cell's values scatter about the glass's. Springs kept the hot anions from pairing. So fast a quench leaves more disorder than a real glass has, and the composition may really crystallise or unmix. VASP then calculated the cells in r²SCAN+rVV10 at one k-point, without spin. A cell counts as relaxed if no force is over 0.15 eV/Å. A learned potential proposes how the ions follow a strain or a field, and directions in which it slides are pinned. That can leave one cell's modulus a fifth too high. The moduli are Voigt's averages, an upper bound. Neighbours are counted within 1.32 times the cation's usual distance to its three nearest anions, and their means are over the cations. The mean bond length averages each kind of bond's median. The formation energy is from the elements' crystals and molecules, whose runs had their own cutoff and k-meshes, with no correction. The electrons' responses are plain r²SCAN's. The spectrum is of independent electrons on a finer mesh, with the empty bands raised by HSE06's shift. Tauc's line is fitted where α is 30,000 to 200,000 per cm, and no gap is given where it ends well below the cells' lowest transitions. The index is at 633 nm, from ε∞ in a finite field, with that spectrum's dispersion.", "check_against_measurements": {"summary": "Against measurements on dense films and bulk glasses of oxides and oxynitrides, this method's mean error, and its root-mean-square error in a change, were: density 1% low and 5% (45 cases); Young's modulus 18% low and 21% (29 cases); index 1% high and 3% (34 cases); dielectric constant κ 3% low and 37% (76 cases); Tauc gap 13% low and 23% (31 cases, and 1 with no value). Over amorphous materials of all sorts, they were 1% high and 2% for 50 bond lengths, and 1% high and 13% for 53 coordination numbers. No formation energy or thermal conductivity was compared.", "properties": {"density": {"bar": "met", "least_change_taken_as_resolved": "12%"}, "Young's modulus": {"bar": "missed, with an error in a change of 21% (23% among films), against a bar of 11% and 64% for predicting no change", "least_change_taken_as_resolved": "26%"}, "refractive index": {"bar": "missed, with an error in a change of 4.1% among films, against a bar of 3.5% and 19% for predicting no change", "least_change_taken_as_resolved": "7%"}, "dielectric constant κ": {"bar": "missed, with an error in a change of 37% (45% among films), against a bar of 15% and 90% for predicting no change", "least_change_taken_as_resolved": "57%"}, "Tauc gap": {"bar": "missed, with an error in a change of 23%, against a bar of 9% and 39% for predicting no change", "least_change_taken_as_resolved": "26%"}, "mean bond length": {"bar": "missed, with an error in a change of 2.7% among films, against a bar of 2% and 22% for predicting no change", "least_change_taken_as_resolved": "4%"}, "mean coordination number": {"bar": "missed, with an error in a change of 13% (15% among films), against a bar of 10% and 69% for predicting no change", "least_change_taken_as_resolved": "17%"}}}, "atoms_in_the_cell": {"O": 65, "Si": 28, "Y": 6}, "density_g_per_cm3": 2.784, "youngs_modulus_gpa": 72.475, "mean_coordination": 4.353, "mean_bond_length_angstrom": 1.783, "formation_energy_ev_per_atom": -3.107, "static_dielectric_constant": 5.887, "refractive_index": 1.566, "tauc_gap_ev": 6.625, "bulk_modulus_gpa": 48.907, "shear_modulus_gpa": 28.92, "electronic_dielectric_constant": 2.419, "hse06_gap_between_levels_at_gamma_ev": 5.599, "failures": [], "structure_from_the_learned_potential": {"cubic_cell_side_angstrom": 11.226, "positions_angstrom": {"O": [[8.663, 5.475, 2.094], [8.451, 0.757, 2.481], [8.351, 0.913, 11.108], [4.472, 4.726, 5.971], [4.155, 1.397, 6.361], [5.618, 7.463, 1.044], [10.727, 4.18, 6.182], [0.161, 0.367, 9.525], [8.198, 8.158, 0.899], [6.555, 2.735, 10.528], [7.956, 5.323, 10.748], [1.294, 10.17, 2.387], [10.185, 9.669, 0.789], [8.723, 7.53, 3.93], [3.725, 9.007, 2.232], [5.329, 2.331, 1.662], [1.811, 7.504, 3.006], [8.949, 3.143, 1.126], [7.989, 1.407, 5.674], [4.804, 0.83, 3.827], [10.425, 4.844, 0.066], [4.461, 9.453, 11.036], [10.842, 2.77, 8.408], [1.875, 1.502, 7.842], [5.466, 4.807, 0.667], [2.081, 1.771, 1.344], [10.709, 5.417, 8.628], [5.703, 0.375, 10.577], [10.318, 0.226, 4.915], [2.813, 8.02, 9.327], [3.83, 3.268, 8.083], [8.659, 4.082, 7.923], [9.118, 3.321, 4.274], [4.467, 10.214, 5.714], [3.671, 5.847, 8.208], [1.143, 6.299, 10.385], [8.902, 10.442, 6.96], [7.197, 4.019, 5.856], [10.008, 7.334, 10.462], [8.03, 10.109, 4.641], [3.057, 0.4, 10.557], [4.397, 10.494, 8.527], [6.078, 4.729, 8.078], [2.359, 0.344, 4.763], [2.357, 3.216, 5.884], [1.659, 5.075, 1.887], [6.532, 9.729, 7.184], [4.012, 3.333, 3.763], [6.152, 9.933, 1.872], [10.518, 5.53, 3.942], [6.626, 2.723, 3.781], [4.024, 6.041, 2.58], [10.697, 1.276, 1.283], [8.064, 9.212, 9.188], [3.927, 2.953, 10.86], [4.333, 8.199, 7.198], [10.462, 7.298, 1.923], [2.387, 5.356, 4.436], [7.426, 0.645, 8.716], [0.324, 3.074, 3.667], [5.459, 7.393, 9.398], [1.44, 2.534, 10.255], [1.757, 8.539, 0.492], [3.457, 6.451, 0.094], [7.777, 6.435, 6.956]], "Si": [[3.021, 2.304, 7.059], [3.902, 0.376, 5.102], [9.791, 8.127, 0.684], [2.725, 1.933, 11.103], [8.83, 4.707, 0.671], [10.258, 4.111, 7.741], [7.042, 1.2, 10.21], [9.062, 1.505, 1.235], [4.538, 4.641, 7.597], [10.548, 4.013, 4.558], [4.886, 9.709, 7.175], [5.032, 9.013, 1.282], [4.412, 10.772, 10.124], [2.123, 8.823, 2.135], [9.559, 6.473, 3.026], [0.719, 1.734, 8.96], [2.298, 7.354, 10.697], [3.322, 4.164, 4.975], [7.759, 10.371, 8.162], [8.845, 0.035, 5.474], [7.734, 2.831, 4.919], [5.369, 3.224, 0.317], [10.845, 5.956, 10.136], [2.417, 5.984, 2.945], [4.116, 7.355, 8.57], [5.175, 2.301, 3.27], [4.661, 6.137, 1.109], [7.44, 4.873, 7.197]], "Y": [[0.629, 10.868, 0.253], [8.133, 9.866, 2.445], [0.521, 3.414, 1.412], [8.091, 8.261, 5.888], [7.355, 7.369, 10.239], [0.684, 0.767, 3.643]]}}, "structure_relaxed_by_dft": {"cubic_cell_side_angstrom": 11.206, "positions_angstrom": {"O": [[8.642, 5.463, 2.085], [8.455, 0.751, 2.498], [8.331, 0.907, 11.098], [4.46, 4.717, 5.967], [4.166, 1.392, 6.336], [5.614, 7.465, 1.057], [10.705, 4.178, 6.166], [0.151, 0.347, 9.499], [8.177, 8.138, 0.896], [6.551, 2.743, 10.498], [7.938, 5.314, 10.714], [1.282, 10.163, 2.379], [10.164, 9.663, 0.782], [8.694, 7.509, 3.926], [3.711, 9.003, 2.228], [5.328, 2.33, 1.647], [1.799, 7.502, 3.014], [8.918, 3.134, 1.127], [7.972, 1.41, 5.676], [4.778, 0.822, 3.793], [10.405, 4.83, 0.063], [4.451, 9.437, 11.012], [10.838, 2.756, 8.383], [1.891, 1.473, 7.84], [5.463, 4.809, 0.679], [2.095, 1.784, 1.362], [10.695, 5.403, 8.605], [5.69, 0.383, 10.549], [10.299, 0.239, 4.904], [2.798, 8.012, 9.308], [3.833, 3.246, 8.076], [8.645, 4.054, 7.923], [9.103, 3.312, 4.252], [4.485, 10.192, 5.69], [3.653, 5.828, 8.207], [1.15, 6.27, 10.364], [8.892, 10.42, 6.952], [7.196, 4.03, 5.845], [10.0, 7.323, 10.438], [8.012, 10.087, 4.644], [3.049, 0.402, 10.54], [4.38, 10.476, 8.502], [6.068, 4.722, 8.074], [2.349, 0.331, 4.766], [2.351, 3.196, 5.879], [1.657, 5.083, 1.876], [6.528, 9.697, 7.192], [3.996, 3.331, 3.747], [6.14, 9.944, 1.868], [10.51, 5.519, 3.917], [6.602, 2.718, 3.784], [4.017, 6.044, 2.593], [10.687, 1.287, 1.277], [8.064, 9.206, 9.201], [3.92, 2.963, 10.837], [4.312, 8.179, 7.169], [10.442, 7.293, 1.916], [2.368, 5.346, 4.437], [7.418, 0.652, 8.692], [0.336, 3.07, 3.657], [5.446, 7.398, 9.365], [1.433, 2.512, 10.245], [1.748, 8.522, 0.493], [3.459, 6.447, 0.102], [7.792, 6.425, 6.976]], "Si": [[3.026, 2.284, 7.049], [3.897, 0.365, 5.081], [9.771, 8.119, 0.674], [2.73, 1.932, 11.095], [8.806, 4.693, 0.661], [10.242, 4.093, 7.725], [7.032, 1.204, 10.185], [9.049, 1.5, 1.241], [4.529, 4.627, 7.594], [10.532, 4.005, 4.542], [4.882, 9.684, 7.157], [5.023, 9.016, 1.282], [4.401, 10.755, 10.1], [2.11, 8.814, 2.132], [9.536, 6.462, 3.014], [0.722, 1.713, 8.943], [2.293, 7.336, 10.68], [3.309, 4.154, 4.969], [7.759, 10.352, 8.16], [8.829, 0.039, 5.47], [7.721, 2.831, 4.911], [5.366, 3.231, 0.308], [10.83, 5.941, 10.115], [2.406, 5.985, 2.95], [4.096, 7.344, 8.548], [5.16, 2.296, 3.254], [4.66, 6.139, 1.122], [7.434, 4.861, 7.203]], "Y": [[0.627, 10.848, 0.239], [8.116, 9.844, 2.451], [0.525, 3.418, 1.407], [8.074, 8.235, 5.881], [7.335, 7.357, 10.212], [0.685, 0.768, 3.63]]}}, "run_times": ["melt and quench on the learned potential PET-MAD-S 1.6 (with VASP's single points, to correct its pressure), 6 runs (99 atoms): 4,747 to 7,895 s each on 4 vCPUs (AMD EPYC, Intel Xeon).", "r²SCAN+rVV10 relaxation in VASP, 6 runs (99 atoms): 235 to 418 s each on 16 vCPUs (AMD EPYC, Intel Xeon).", "r²SCAN response to a field in VASP, 4 runs (99 atoms): 1,291 to 2,075 s each on 16 vCPUs (AMD EPYC).", "r²SCAN+rVV10 force constants in VASP, 4 runs (99 atoms): 417 to 764 s each on 16 vCPUs (AMD EPYC, Intel Xeon).", "r²SCAN+rVV10 elastic constants in VASP, 6 runs (99 atoms): 729 to 1,672 s each on 16 vCPUs (AMD EPYC).", "HSE06 levels in VASP, 4 runs (99 atoms): 176 to 235 s each on 16 vCPUs (AMD EPYC, Intel Xeon).", "r²SCAN optical spectrum in VASP, 4 runs (99 atoms): 383 to 813 s each on 16 vCPUs (AMD EPYC, Intel Xeon)."]}